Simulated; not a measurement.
{"material": "amorphous SiO₂/largely crystalline HfO₂ with an oxide layer of Ho", "family": "dipole layers between amorphous silica and largely crystalline hafnia", "design": {"dopant": "Ho", "codopant": null, "share": 50}, "added_cations_1e14_per_cm2": {"Ho": 7.26}, "method": "Learned potentials made this structure. NEP89 quenched the two films, and PET-MAD relaxed them, and then, with every mass set to 25 u, melted the middle of the stack at 5000 K, held it at 3200 K for 4.5 ps, cooled it to 1400 K in 9 ps and then to 100 K, and relaxed it. r²SCAN in our DFT code at 500 eV (PAW, Γ point, dipole correction) then relaxed it for up to 12 steps, towards 0.12 eV/Å. Atoms tagged 0 stayed where the potentials put them, and those tagged 2 moved as one body. The undoped stacks' and crystalline oxides' values were calculated beforehand in our DFT code, with the same PAW files. A threshold shift is the vacuum step of a blank, which is the same stack with a layer of HfO₂, less this stack's. The learned potential is poor for open 4f shells, so it melted Y in place of Ho, and only the DFT relaxation tells the two apart. There Ho is trivalent, with its 4f electrons held in the core, so their levels are left out of the gap.", "check_against_measurements": "This method missed its check: for six elements, differences between mean shifts were 0.32 V off, where 0.25 was allowed and predicting no change gives 0.44. That supports a large change's direction, and not its size. The other quantities are unchecked. No measured shift was compared for Ho.", "limits": "There is no silicon channel, gate metal or fixed charge, and the layer was put at the interface by hand. The potentials have no explicit long-range electrostatics. PET-MAD's energies favour large dipoles more than r²SCAN's do, so it probably exaggerates differences between layers. The slab's free faces can set its gap. The melt's height is fixed by an assumed volume for each oxide, which the added thickness mostly repeats.", "note": "This is one small glass. Its step scatters from glass to glass by 0.6 to 1.2 V, depending on the layer, so only the mean of many is a prediction. A state's shares are as our DFT code divides it among the atoms, and another division would give other shares.", "caution": "Some of these results are doubtful; see the notes after them.", "zero_of_the_shifts": "The blank only adds HfO₂ to HfO₂, which should shift nothing, yet its vacuum step lies 0.26 ± 0.05 V from that of the stack with no layer, for an unknown cause. So the zero of these shifts is unsure by about that much, and those from the blank were mostly more negative than the measured ones.", "threshold_shift_of_all_cells_V": {"mean": -0.288, "standard_error": 0.065, "cells": 128, "mean_from_the_stack_with_no_layer": -0.023}, "r2SCAN": {"vacuum_step_hafnia_less_silica_eV": -1.18, "slab_gap_eV": 3.898, "highest_filled_state_shares": {"Si": 0.01, "O": 0.94, "Hf": 0.04, "Ho": 0.02}, "lowest_empty_state_shares": {"Si": 0.0, "O": 0.39, "Hf": 0.61, "Ho": 0.0}, "threshold_shift_V": -0.732, "largest_force_left_eV_per_angstrom": 0.113, "dopants": {"Ho": {"effective_coordination_number": 5.6, "oxygen_bond_angstrom": 2.287, "share_of_its_oxygens_on_Si": 0.43, "share_of_its_oxygens_on_Hf": 0.67}}, "Si_O_Si_bridges": 41, "oxygens_on_one_Si": 14, "O_O_bonds": 0}, "structure_from_the_learned_potentials": {"cell_angstrom": [10.5, 10.5, 29.0], "elements": "Si Si O O O O Si Si O Si Si Si O O Si O O O O O Si Si Si O Si Si O O Si Si O Si O O O O O Si Si O O O O O O O O O O O Si O Si O O O Si O O O Si O O O O O O O O Si Si O O O O O O O O Hf Hf O Hf Hf O O Hf O O Hf Hf O O O Hf O O O O O O O Hf O O Hf Hf Hf Hf O O Hf Hf O O O Hf Hf O O O O O O Hf O O Hf Hf O O O O Hf O O Hf O O O Hf O Hf O Ho Ho O O O O Ho Ho O Ho O O Ho O Ho O O O Ho O", "tags": "01010001011101111101010101100000111011110001101110110101101000011001101012222211222222211221121212121111111222211221222111212212121221111122111111111111111111111111", "positions_angstrom": [[0.085, 1.847, 6.222], [1.518, 8.719, 9.338], [5.733, 1.923, 8.885], [4.694, 5.483, 17.088], [9.48, 2.924, 5.591], [9.494, 8.159, 6.162], [8.336, 3.964, 6.218], [0.814, 8.952, 12.276], [6.788, 7.422, 5.932], [2.683, 3.334, 11.056], [6.847, 1.842, 10.08], [2.741, 0.356, 11.2], [6.843, 3.628, 5.643], [3.202, 3.839, 12.505], [4.669, 7.056, 10.997], [5.202, 5.502, 10.864], [8.784, 5.987, 16.743], [2.089, 9.959, 12.366], [8.656, 5.58, 6.113], [10.104, 9.91, 12.77], [0.212, 9.227, 6.513], [0.058, 4.857, 10.481], [4.4, 2.756, 8.49], [7.44, 5.21, 12.312], [8.275, 7.118, 6.594], [8.569, 6.569, 9.557], [2.509, 9.98, 9.82], [4.267, 8.167, 5.151], [3.259, 9.254, 5.901], [3.869, 7.798, 8.269], [1.657, 8.867, 5.79], [5.261, 3.991, 5.904], [5.814, 2.178, 13.434], [7.543, 5.329, 9.682], [0.909, 7.73, 13.318], [4.216, 2.88, 5.279], [3.167, 7.066, 11.536], [5.659, 0.789, 12.553], [9.154, 4.466, 17.241], [3.699, 3.335, 9.806], [1.594, 2.156, 5.673], [10.28, 0.24, 6.026], [2.362, 7.375, 8.697], [4.808, 7.849, 9.578], [2.035, 1.838, 11.072], [8.092, 7.309, 8.214], [8.299, 1.65, 9.376], [4.228, 0.687, 11.742], [6.625, 3.238, 10.874], [3.715, 9.208, 7.471], [8.693, 6.27, 12.353], [8.522, 7.266, 11.036], [5.203, 6.975, 5.83], [10.103, 5.985, 9.398], [8.313, 3.641, 7.798], [9.177, 9.89, 15.235], [9.919, 0.349, 14.079], [0.012, 2.103, 7.824], [0.675, 8.431, 10.713], [4.516, 6.73, 7.27], [3.172, 1.799, 5.95], [5.078, 5.465, 5.204], [3.427, 1.845, 7.561], [1.629, 4.581, 10.742], [9.94, 3.475, 9.98], [3.462, 0.288, 5.394], [4.916, 3.97, 7.516], [5.637, 7.774, 12.057], [6.687, 0.748, 11.269], [9.313, 2.744, 8.692], [6.659, 4.824, 10.929], [0.502, 9.185, 8.132], [9.098, 1.636, 13.675], [4.272, 4.215, 22.036], [1.796, 2.46, 23.794], [4.605, 5.964, 23.848], [9.855, 2.457, 23.849], [1.796, 5.962, 23.795], [4.037, 6.174, 14.246], [8.68, 7.733, 19.086], [3.162, 9.461, 22.321], [7.045, 9.463, 23.793], [5.75, 7.71, 23.423], [0.498, 4.207, 23.424], [4.272, 0.712, 22.037], [1.745, 7.712, 21.836], [0.498, 7.708, 23.423], [8.964, 0.924, 17.908], [7.664, 4.025, 17.813], [0.501, 0.708, 23.424], [8.413, 9.46, 22.321], [0.156, 7.182, 19.149], [6.459, 10.364, 18.654], [9.525, 0.709, 22.036], [4.178, 4.515, 18.786], [6.995, 7.708, 21.836], [4.943, 9.318, 16.62], [1.796, 9.46, 23.794], [0.615, 10.056, 19.118], [7.046, 5.963, 23.796], [10.25, 4.354, 18.406], [3.081, 9.494, 20.162], [7.093, 4.394, 19.817], [6.848, 7.603, 18.027], [5.577, 3.047, 18.901], [1.917, 7.693, 19.692], [1.251, 4.014, 19.722], [3.161, 5.964, 22.322], [5.748, 0.711, 23.424], [4.604, 9.461, 23.848], [7.043, 2.46, 23.793], [6.972, 1.704, 18.224], [0.071, 10.228, 16.898], [9.856, 5.958, 23.846], [1.745, 4.211, 21.838], [9.186, 8.679, 17.363], [8.412, 2.458, 22.322], [8.412, 5.959, 22.321], [4.602, 2.464, 23.849], [8.662, 9.422, 20.192], [2.979, 2.716, 20.101], [6.828, 1.358, 16.307], [9.522, 4.207, 22.037], [3.745, 0.439, 18.133], [3.162, 2.463, 22.321], [6.995, 0.71, 21.837], [3.305, 7.739, 18.25], [5.747, 4.212, 23.425], [2.23, 0.859, 19.404], [6.992, 4.212, 21.838], [8.337, 5.923, 20.124], [1.745, 0.713, 21.836], [9.523, 7.71, 22.034], [4.737, 9.262, 18.545], [3.242, 2.48, 15.387], [2.657, 5.766, 20.077], [5.122, 8.164, 13.893], [0.51, 2.141, 19.897], [4.274, 7.713, 22.035], [9.855, 9.458, 23.848], [9.55, 0.742, 19.788], [8.14, 2.381, 20.069], [6.6, 6.031, 16.502], [1.311, 8.774, 16.388], [7.212, 9.476, 16.45], [10.199, 7.33, 15.342], [2.307, 4.082, 17.996], [5.809, 10.081, 13.644], [6.492, 7.578, 15.28], [1.364, 5.794, 15.334], [1.342, 3.138, 16.227], [3.185, 0.223, 15.85], [6.508, 4.511, 15.192], [3.001, 7.099, 16.089], [10.077, 5.366, 11.971], [9.556, 3.505, 16.003], [4.551, 3.851, 14.278], [1.486, 1.237, 17.412], [7.678, 2.685, 14.781], [8.831, 6.883, 13.787], [5.529, 5.534, 19.77], [0.724, 0.754, 15.051], [2.127, 5.934, 12.946], [3.423, 8.798, 14.658]]}, "structure_after_r2SCAN": {"cell_angstrom": [10.5, 10.5, 29.0], "elements": "Si Si O O O O Si Si O Si Si Si O O Si O O O O O Si Si Si O Si Si O O Si Si O Si O O O O O Si Si O O O O O O O O O O O Si O Si O O O Si O O O Si O O O O O O O O Si Si O O O O O O O O Hf Hf O Hf Hf O O Hf O O Hf Hf O O O Hf O O O O O O O Hf O O Hf Hf Hf Hf O O Hf Hf O O O Hf Hf O O O O O O Hf O O Hf Hf O O O O Hf O O Hf O O O Hf O Hf O Ho Ho O O O O Ho Ho O Ho O O Ho O Ho O O O Ho O", "tags": "01010001011101111101010101100000111011110001101110110101101000011001101012222211222222211221121212121111111222211221222111212212121221111122111111111111111111111111", "positions_angstrom": [[0.085, 1.847, 6.222], [1.5, 8.698, 9.314], [5.733, 1.923, 8.885], [4.458, 5.255, 16.65], [9.48, 2.924, 5.591], [9.494, 8.159, 6.162], [8.336, 3.964, 6.218], [0.636, 8.929, 12.196], [6.788, 7.422, 5.932], [2.646, 3.351, 11.013], [6.844, 1.799, 10.072], [2.601, 0.356, 11.159], [6.843, 3.628, 5.643], [3.123, 3.857, 12.466], [4.863, 7.068, 10.924], [5.211, 5.475, 10.755], [8.498, 5.855, 16.596], [1.827, 10.04, 12.303], [8.656, 5.58, 6.113], [9.841, 9.826, 12.564], [0.212, 9.227, 6.513], [0.045, 4.861, 10.452], [4.4, 2.756, 8.49], [7.445, 5.177, 12.244], [8.275, 7.118, 6.594], [8.579, 6.549, 9.529], [2.444, 9.972, 9.79], [4.267, 8.167, 5.151], [3.259, 9.254, 5.901], [3.869, 7.798, 8.269], [1.657, 8.867, 5.79], [5.261, 3.991, 5.904], [5.637, 2.107, 13.289], [7.561, 5.304, 9.642], [0.752, 7.692, 13.205], [4.216, 2.88, 5.279], [3.476, 7.252, 11.752], [5.531, 0.688, 12.482], [8.859, 4.29, 16.995], [3.693, 3.342, 9.797], [1.594, 2.156, 5.673], [10.28, 0.24, 6.026], [2.362, 7.375, 8.697], [4.837, 7.884, 9.535], [1.974, 1.87, 11.013], [8.092, 7.309, 8.214], [8.303, 1.636, 9.374], [4.105, 0.548, 11.687], [6.643, 3.198, 10.865], [3.715, 9.208, 7.471], [8.661, 6.266, 12.306], [8.552, 7.257, 10.991], [5.203, 6.975, 5.83], [10.106, 5.964, 9.343], [8.313, 3.641, 7.798], [8.747, 10.25, 14.919], [9.674, 0.446, 13.728], [0.012, 2.103, 7.824], [0.67, 8.33, 10.661], [4.516, 6.73, 7.27], [3.172, 1.799, 5.95], [5.078, 5.465, 5.204], [3.427, 1.845, 7.561], [1.633, 4.64, 10.686], [9.951, 3.464, 9.98], [3.462, 0.288, 5.394], [4.916, 3.97, 7.516], [5.945, 7.729, 11.891], [6.593, 0.676, 11.22], [9.313, 2.744, 8.692], [6.67, 4.782, 10.874], [0.502, 9.185, 8.132], [9.04, 1.798, 13.204], [3.853, 3.953, 21.656], [1.376, 2.198, 23.414], [4.185, 5.703, 23.468], [9.435, 2.196, 23.468], [1.376, 5.7, 23.414], [3.936, 6.075, 14.104], [8.345, 7.516, 18.59], [2.742, 9.2, 21.941], [6.625, 9.201, 23.412], [5.33, 7.449, 23.042], [0.078, 3.945, 23.043], [3.852, 0.451, 21.657], [1.325, 7.45, 21.455], [0.078, 7.446, 23.042], [8.615, 0.807, 17.553], [7.382, 3.768, 17.488], [0.081, 0.446, 23.043], [7.993, 9.199, 21.94], [-0.147, 7.049, 18.605], [6.117, 10.197, 18.126], [9.105, 0.447, 21.656], [3.842, 4.383, 18.345], [6.575, 7.446, 21.455], [4.533, 8.985, 16.281], [1.376, 9.198, 23.414], [0.194, 9.886, 18.701], [6.627, 5.702, 23.415], [9.911, 4.19, 18.186], [2.667, 9.226, 19.798], [6.708, 4.201, 19.45], [6.466, 7.427, 17.686], [5.204, 2.903, 18.473], [1.586, 7.432, 19.316], [0.939, 3.725, 19.373], [2.741, 5.702, 21.941], [5.328, 0.449, 23.043], [4.184, 9.199, 23.467], [6.623, 2.198, 23.412], [6.629, 1.57, 17.822], [-0.319, 10.184, 16.536], [9.436, 5.697, 23.465], [1.325, 3.949, 21.458], [8.816, 8.552, 16.824], [7.992, 2.196, 21.942], [7.992, 5.697, 21.94], [4.182, 2.202, 23.469], [8.282, 9.153, 19.774], [2.609, 2.413, 19.745], [6.5, 1.295, 15.909], [9.103, 3.945, 21.657], [3.355, 0.138, 17.771], [2.742, 2.201, 21.94], [6.575, 0.448, 21.456], [3.069, 7.417, 17.971], [5.327, 3.95, 23.044], [1.848, 0.6, 19.043], [6.572, 3.951, 21.458], [7.949, 5.741, 19.719], [1.325, 0.451, 21.456], [9.103, 7.448, 21.653], [4.451, 9.014, 18.187], [3.009, 2.26, 15.136], [2.274, 5.508, 19.721], [4.829, 8.005, 13.521], [0.116, 1.898, 19.574], [3.854, 7.451, 21.654], [9.435, 9.197, 23.467], [9.153, 0.52, 19.436], [7.724, 2.146, 19.727], [6.356, 5.96, 16.124], [1.051, 8.759, 16.075], [6.828, 9.464, 15.907], [10.095, 7.135, 15.276], [1.981, 3.859, 17.624], [5.662, 9.977, 13.582], [6.223, 7.491, 14.921], [1.274, 5.708, 15.044], [1.096, 2.935, 15.851], [2.775, 0.007, 15.531], [6.397, 4.393, 14.878], [2.866, 7.083, 15.81], [10.066, 5.369, 11.939], [9.338, 3.438, 15.706], [4.372, 3.711, 14.267], [1.137, 1.12, 17.093], [7.537, 2.59, 14.471], [8.714, 6.873, 13.745], [5.144, 5.344, 19.437], [0.492, 0.718, 14.726], [2.073, 5.969, 12.833], [3.128, 8.683, 14.286]]}, "notes_on_the_results": {"known_limit": "Where our DFT code holds a lanthanide's 4f shell in the core, it uses pslibrary's PAW files with an added f projector. That projector was set by agreement with VASP, so a repeat in VASP isn't wholly independent. "}, "run_times": ["melt and quench of 2 cells with the learned potential PET-MAD, 64 runs (164 atoms): 2,412 to 5,199 s each on 4 vCPUs (AMD EPYC, Intel Xeon).", "r²SCAN relaxation in our DFT code, 128 runs (164 atoms): 117 to 1,041 s each on 16 vCPUs (AMD EPYC, Intel Xeon).", "HSE06 single point in our DFT code, 4 runs (164 atoms): 493 to 879 s each on 16 vCPUs (AMD EPYC, Intel Xeon)."]}